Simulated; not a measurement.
{"formula": "SrIrCuGe2", "space_group": "I-4m2", "property": "Bader charges", "method": {"name": "r²SCAN, with Bader's analysis of the density", "program": "our DFT code", "known_error": "In our tests on over 100 crystals, our DFT code's and VASP's mean charges of an element differed by 0.01 e in the median, and by about 0.3 e at most, in perchlorates, where our DFT code's match a calculation with all the electrons."}, "notes": ["A Bader charge is not an oxidation state: in a salt it's usually smaller, and in an alloy it also counts how the atoms share the space.", "Our own script averages the atoms' charges, and gives any maximum of the density on a bond between two like atoms of a non-metal or metalloid to those atoms.", "Electrons between the atoms, as in an electride, count as an atom's unless the density has a maximum there.", "The values leave out spin–orbit coupling."], "structure": {"cell": {"a": 4.206, "c": 10.722}, "sites": [["Sr", "2a", 0, 0, 0], ["Ir", "2c", 0, 0.5, 0.25], ["Cu", "2d", 0, 0.5, 0.75], ["Ge", "4e", 0, 0, 0.3692]], "relaxed_in": "r²SCAN", "starting_structure": "a calculated one from the Alexandria database"}, "values": {"mean_charges_e": {"Sr": 1.4, "Ir": -1.02, "Cu": 0.01, "Ge": -0.19}, "mean_basin_volumes_Å3": {"Sr": 17.8, "Ir": 23.5, "Cu": 14.3, "Ge": 19.6}}, "ground_state": {"method": "r²SCAN", "program": "our DFT code", "energy_above_hull_meV_per_atom": 86, "magnetic_order": "none"}, "run_times": {"this_property": ["Our DFT code, r²SCAN single point with Bader charges (5 atoms, 864 k-points): 23 s on 4 vCPUs (Intel Xeon)."]}}